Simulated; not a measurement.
{"formula": "CeY2N3", "space_group": "P-3m1", "property": "relaxed structure and formation energy", "method": {"name": "r²SCAN", "program": "dft", "known_error": "On compounds other than oxides and halides in our tests, it missed measured formation enthalpies by 0.06 eV per atom and volumes by 1.6% on average. Its competing phases and elements may have used any of our builds. Put on one zero, their energies agreed within 0.13 meV per atom in nine of ten, but about one magnetic run in fifty ended in another state."}, "notes": ["A learned potential took the relaxation's first steps, and DFT finished it. No distortion of lower symmetry was looked for, except any that an order of spins or orbitals brings, so the crystal may be unstable against one.", "The hull is built from a list of measured and predicted phases of these elements, in the same method. Most of those were relaxed by a learned potential and then loosely by DFT, which in a few left the potential's cell as it was.", "In our tests the cohesive energies of 22 transition metals missed by 0.4 eV per atom on average, and a compound carries its elements' errors in proportion.", "The states at the Fermi level are averaged over about 0.1 eV.", "A label such as N1 counts that element's sites, in the structure's order.", "The formation energy is relative to fcc Ce, hcp Y (ferromagnetic in r²SCAN, unlike the real metal; the moments lower that metal by about 40 meV per Y atom) and N₂ molecules.", "Our list of phases has no other structure of this formula, so none was compared.", "r²SCAN leaves the 4f electron of trivalent Ce at the Fermi level, which can make an insulator a metal. A partly filled 4f shell has several states in r²SCAN, and a calculation can end in one that is up to 0.1 eV per atom above the lowest.", "r²SCAN can give a metal moments that are too large, or that the real one lacks, and can choose the wrong order.", "The moment on Ce is the spin alone, without the orbital moment, which opposes the spin and is usually larger."], "caution": "Some of these results are doubtful; see the notes after them.", "structure": {"cell": {"a": 3.5, "c": 8.603}, "sites": [["Ce", "1a", 0, 0, 0], ["Y", "2d", "1/3", "2/3", 0.3385], ["N", "1b", 0, 0, 0.5], ["N", "2d", "1/3", "2/3", 0.8292]], "relaxed_in": "r²SCAN", "before_relaxation": {"source": "a calculated one from the Alexandria database", "space_group": "P-3m1", "cell": {"a": 3.51, "c": 8.593}, "sites": [["Ce", "1a", 0, 0, 0], ["Y", "2d", "1/3", "2/3", 0.3386], ["N", "1b", 0, 0, 0.5], ["N", "2d", "1/3", "2/3", 0.8333]]}}, "values": {"formation_energy_eV_per_atom": -1.861, "energy_above_hull_meV_per_atom": 12, "cohesive_energy_eV_per_atom": 6.29, "band_gap_eV": 0.0, "states_at_fermi_level_per_eV_per_atom": 0.33, "unenhanced_sommerfeld_coefficient_mJ_per_K2_per_mol_of_atoms": 0.77, "density_g_per_cm3": 6.55, "volume_Å3_per_atom": 15.22, "magnetic_order": "ferromagnetic", "kind_of_order_is_decided_in_this_method": false, "net_moment_μB_per_formula_unit": 0.64, "dimensions_of_bonding": 3, "is_polar": false, "nearest_neighbours_Å": {"Y–N": 2.45, "Ce–N": 2.5}, "neighbours": {"Ce": "6 N at 2.50 Å, 6 Ce at 3.50 Å and 6 Y at 3.54 Å [CeN₆ octahedron]", "Y": "6 N (3 at 2.45 and 3 at 2.48 Å), 9 Y (3 at 3.44 and 6 at 3.50 Å) and 3 Ce at 3.54 Å [YN₆ octahedron]", "N1": "6 Y at 2.45 Å", "N2": "3 Y at 2.48 Å and 3 Ce at 2.50 Å"}, "lowest_mixture_of_other_formulas": [{"formula": "YN", "space_group": "Fm-3m", "share_of_atoms": 0.667, "formation_energy_eV_per_atom": -1.959, "structure_is_from": "the Materials Project"}, {"formula": "CeN", "space_group": "Fm-3m", "share_of_atoms": 0.333, "formation_energy_eV_per_atom": -1.7, "structure_is_from": "the Materials Project"}], "energy_above_that_mixture_meV_per_atom": 12}, "notes_on_the_results": {"notes": ["Through its 6 N, Ce shares edges with 6 Ce and 6 Y, and corners with 6 Y. Through its 6 N, Y shares edges with 3 Ce and 9 Y, and corners with 3 Ce and 3 Y (Y–N–Y 180°).", "The magnetic order is undecided, since the lowest states are too close to rank with confidence."]}, "run_times": {"relaxation_and_ground_state": ["The learned potential PET-MAD, first guess at the structure, which DFT may not use (6 atoms): 11 s on 4 vCPUs (Intel Xeon).", "r²SCAN single point, 7 runs: from 4 s (6 atoms, 605 k-points, light settings) to 25 s (6 atoms, 1,125 k-points, spin-polarised) on 4 vCPUs, summing to 91 s.", "r²SCAN single point, 5 runs (spin-polarised): from 12 s (12 atoms, 288 k-points, light settings) to 32 s (24 atoms, 144 k-points, light settings) on 16 vCPUs (Intel Xeon), summing to 1.7 min.", "r²SCAN relaxation (6 atoms, 540 k-points, spin-polarised, 6 steps): 9 s on 16 vCPUs (Intel Xeon).", "r²SCAN single point with band energies (6 atoms, 1,152 k-points, bands at 316 k-points, spin-polarised): 14 s on 16 vCPUs (Intel Xeon).", "Together these used 40 vCPU-minutes."]}}